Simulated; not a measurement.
{"material": "amorphous Ca₀.₆Er₀.₄O₁.₀₃N₀.₁₁ on 4H-SiC", "family": "amorphous insulators on GaN and silicon carbide", "design": {"channel": "4H-SiC", "host": "Ca", "guest": "Er", "share": 0.4, "nitrogen": 0.1}, "what": "one periodic stack of amorphous Ca₀.₆Er₀.₄O₁.₀₃N₀.₁₁ and 4H-SiC(0001), with two interfaces", "formula": "Ca27Er18C120H24N6O57Si120", "method": "Quenched from the melt with the learned potential PET-MAD, and partly relaxed in r²SCAN (our DFT code) with the channel's inner planes held. The barriers use this stack's line-up, HSE06 edges for the channel, and dielectric-dependent PBE0 edges for the vibrating glass. The channel is two mirrored halves, whose backs are capped with hydrogen and face each other across a gap.", "check_against_measurements": {"summary": "Barriers for holes were compared with 18 photoemission values from three groups, mostly of simple oxides on GaN. A change of insulator within one group's values was 0.63 eV off, against 1.03 eV for predicting no change, but among the metal oxides alone it was hardly better than predicting no change. Barriers for electrons failed the same check (1.6 eV off, no better than no change), and oxynitrides, the interface's own dipole and the other properties are unchecked.", "properties": {"barrier for holes": {"bar": "missed, with an error in a change of 0.63 eV, where 0.5 was allowed and predicting no change gives 1.03", "least_change_taken_as_resolved": "0.65 eV"}}, "failed": {"barrier for electrons": "an error in a change of 1.63 eV, against a bar of 0.50 and 1.60 for predicting no change"}}, "known_limit": "Against 12 measured cases on GaN and SiC, ten of this method's conduction edges were within about 0.8 eV, as often high as low. MgO's was about 3 eV too low, and that of an oxide of Al and Ti 1.5 eV too high. So a change in the barrier for electrons between insulators was no better than predicting none. Where our DFT code holds a lanthanide's 4f shell in the core, it uses pslibrary's PAW files with an added f projector. That projector was set by agreement with VASP, so a repeat in VASP isn't wholly independent.", "caveats": ["The learned potential treated Er as Y. DFT has Er with its 4f shell in the core, so the edges leave out any 4f levels.", "By our own rule, a cell is partly crystallised if its cations' strongest Bragg peak is over half a perfect crystal's. Glassy ones have 0.15 to 0.4 of it, and some lie between.", "The hybrid's gaps of these glasses can miss those of real films by about 2 eV either way. Silica's is 9.9 eV against a measured 8.9 (Afanas'ev and Stesmans, 2000), and MgO's barriers on GaN are 2.3 eV for holes and 0.1 for electrons, against a measured 1.2 and 2.8 (Supardan and colleagues, 2019)."], "quench_ps": 13.8, "partly_crystallised": false, "strongest_bragg_peak_of_the_cations": 0.316, "barriers_ev": {"electrons": -0.052, "holes": 0.635}, "r2scan_gap_at_one_k_point_ev": 0.06, "largest_force_left_ev_angstrom": 0.355, "structure_from_learned_potential": {"lattice_angstrom": [[9.228, 5.328, 0.0], [-9.228, 5.328, 0.0], [0.0, 0.0, 50.732]], "sites_fractional": [["Si", 0.9979, 0.5043, 0.5414], ["Si", 0.1748, 0.8411, 0.5427], ["Si", 0.9904, 0.9924, 0.5409], ["Si", 0.1663, 0.335, 0.5411], ["Si", 0.3311, 0.6602, 0.5413], ["Si", 0.3282, 0.1702, 0.5413], ["Si", 0.5167, 0.507, 0.5431], ["Si", 0.6613, 0.8416, 0.5422], ["Si", 0.4991, 0.0037, 0.5418], ["Si", 0.6642, 0.3339, 0.5328], ["Si", 0.8383, 0.6727, 0.5413], ["Si", 0.8416, 0.1759, 0.5418], ["C", 0.1664, 0.6691, 0.5292], ["C", 0.3357, 0.0068, 0.5286], ["C", 0.1606, 0.1649, 0.5286], ["C", 0.3388, 0.4977, 0.5287], ["C", 0.4945, 0.8347, 0.5286], ["C", 0.497, 0.3333, 0.5274], ["C", 0.673, 0.6776, 0.5288], ["C", 0.8303, 0.0044, 0.5284], ["C", 0.6693, 0.1678, 0.5285], ["C", 0.8317, 0.5026, 0.5276], ["C", 0.005, 0.8344, 0.5281], ["C", 0.003, 0.3407, 0.5281], ["Si", 0.1668, 0.6672, 0.4915], ["Si", 0.3331, 0.0005, 0.4912], ["Si", 0.1652, 0.166, 0.4912], ["Si", 0.3347, 0.4997, 0.4915], ["Si", 0.4986, 0.8331, 0.4913], ["Si", 0.4982, 0.3333, 0.49], ["Si", 0.6676, 0.6695, 0.4915], ["Si", 0.8328, 0.0006, 0.4912], ["Si", 0.667, 0.1655, 0.4903], ["Si", 0.8339, 0.5013, 0.4899], ["Si", 0.0011, 0.8337, 0.4911], ["Si", 0.0012, 0.3348, 0.4909], ["C", 0.1667, 0.5, 0.4782], ["C", 0.3333, 0.8333, 0.4782], ["C", 0.1667, 1.0, 0.4782], ["C", 0.3333, 0.3333, 0.4782], ["C", 0.5, 0.6667, 0.4782], ["C", 0.5, 0.1667, 0.4782], ["C", 0.6667, 0.5, 0.4782], ["C", 0.8333, 0.8333, 0.4782], ["C", 0.6667, 1.0, 0.4782], ["C", 0.8333, 0.3333, 0.4782], ["C", 0.0, 0.6667, 0.4782], ["C", 0.0, 0.1667, 0.4782], ["Si", 0.1667, 0.5, 0.4409], ["Si", 0.3333, 0.8333, 0.4409], ["Si", 0.1667, 1.0, 0.4409], ["Si", 0.3333, 0.3333, 0.4409], ["Si", 0.5, 0.6667, 0.4409], ["Si", 0.5, 0.1667, 0.4409], ["Si", 0.6667, 0.5, 0.4409], ["Si", 0.8333, 0.8333, 0.4409], ["Si", 0.6667, 1.0, 0.4409], ["Si", 0.8333, 0.3333, 0.4409], ["Si", 0.0, 0.6667, 0.4409], ["Si", 0.0, 0.1667, 0.4409], ["C", 0.1667, 0.6667, 0.4285], ["C", 0.3333, 0.0, 0.4285], ["C", 0.1667, 0.1667, 0.4285], ["C", 0.3333, 0.5, 0.4285], ["C", 0.5, 0.8333, 0.4285], ["C", 0.5, 0.3333, 0.4285], ["C", 0.6667, 0.6667, 0.4285], ["C", 0.8333, 0.0, 0.4285], ["C", 0.6667, 0.1667, 0.4285], ["C", 0.8333, 0.5, 0.4285], ["C", 0.0, 0.8333, 0.4285], ["C", 0.0, 0.3333, 0.4285], ["Si", 0.1667, 0.6667, 0.3913], ["Si", 0.3333, 0.0, 0.3913], ["Si", 0.1667, 0.1667, 0.3913], ["Si", 0.3333, 0.5, 0.3913], ["Si", 0.5, 0.8333, 0.3913], ["Si", 0.5, 0.3333, 0.3913], ["Si", 0.6667, 0.6667, 0.3913], ["Si", 0.8333, 0.0, 0.3913], ["Si", 0.6667, 0.1667, 0.3913], ["Si", 0.8333, 0.5, 0.3913], ["Si", 0.0, 0.8333, 0.3913], ["Si", 0.0, 0.3333, 0.3913], ["C", 1.0, 0.5, 0.379], ["C", 0.1667, 0.8333, 0.379], ["C", 0.0, 0.0, 0.379], ["C", 0.1667, 0.3333, 0.379], ["C", 0.3333, 0.6667, 0.379], ["C", 0.3333, 0.1667, 0.379], ["C", 0.5, 0.5, 0.379], ["C", 0.6667, 0.8333, 0.379], ["C", 0.5, 1.0, 0.379], ["C", 0.6667, 0.3333, 0.379], ["C", 0.8333, 0.6667, 0.379], ["C", 0.8333, 0.1667, 0.379], ["Si", 1.0, 0.5, 0.3417], ["Si", 0.1667, 0.8333, 0.3417], ["Si", 0.0, 0.0, 0.3417], ["Si", 0.1667, 0.3333, 0.3417], ["Si", 0.3333, 0.6667, 0.3417], ["Si", 0.3333, 0.1667, 0.3417], ["Si", 0.5, 0.5, 0.3417], ["Si", 0.6667, 0.8333, 0.3417], ["Si", 0.5, 1.0, 0.3417], ["Si", 0.6667, 0.3333, 0.3417], ["Si", 0.8333, 0.6667, 0.3417], ["Si", 0.8333, 0.1667, 0.3417], ["C", 0.1667, 0.6667, 0.3292], ["C", 0.3333, 0.0, 0.3292], ["C", 0.1667, 0.1667, 0.3292], ["C", 0.3333, 0.5, 0.3292], ["C", 0.5, 0.8333, 0.3292], ["C", 0.5, 0.3333, 0.3292], ["C", 0.6667, 0.6667, 0.3292], ["C", 0.8333, 0.0, 0.3292], ["C", 0.6667, 0.1667, 0.3292], ["C", 0.8333, 0.5, 0.3292], ["C", 0.0, 0.8333, 0.3292], ["C", 0.0, 0.3333, 0.3292], ["H", 0.1667, 0.6667, 0.3081], ["H", 0.3333, 0.0, 0.3081], ["H", 0.1667, 0.1667, 0.3081], ["H", 0.3333, 0.5, 0.3081], ["H", 0.5, 0.8333, 0.3081], ["H", 0.5, 0.3333, 0.3081], ["H", 0.6667, 0.6667, 0.3081], ["H", 0.8333, 0.0, 0.3081], ["H", 0.6667, 0.1667, 0.3081], ["H", 0.8333, 0.5, 0.3081], ["H", 0.0, 0.8333, 0.3081], ["H", 0.0, 0.3333, 0.3081], ["Si", 0.0002, 0.501, 0.9992], ["Si", 0.1687, 0.8366, 0.0077], ["Si", 0.0054, 0.0044, 1.0], ["Si", 0.1653, 0.3327, 0.9984], ["Si", 0.3358, 0.6671, 0.0037], ["Si", 0.336, 0.172, 0.9992], ["Si", 0.502, 0.5069, 0.9991], ["Si", 0.6806, 0.8398, 0.9994], ["Si", 0.503, 0.9981, 0.9986], ["Si", 0.6661, 0.3358, 0.9993], ["Si", 0.8344, 0.6647, 0.9994], ["Si", 0.8322, 0.1706, 0.9988], ["C", 0.1687, 0.6688, 0.013], ["C", 0.3372, 0.0027, 0.012], ["C", 0.1699, 0.1697, 0.0126], ["C", 0.332, 0.499, 0.0125], ["C", 0.5056, 0.8342, 0.0121], ["C", 0.5009, 0.3381, 0.0122], ["C", 0.6708, 0.6695, 0.0126], ["C", 0.8395, 0.0067, 0.0127], ["C", 0.664, 0.1667, 0.0121], ["C", 0.8346, 0.5001, 0.0125], ["C", 0.0004, 0.8334, 0.0129], ["C", 0.0009, 0.3356, 0.0119], ["Si", 0.1666, 0.6659, 0.0508], ["Si", 0.3352, 0.0019, 0.0501], ["Si", 0.1671, 0.168, 0.0493], ["Si", 0.3332, 0.4993, 0.0498], ["Si", 0.5017, 0.8336, 0.0496], ["Si", 0.5003, 0.3347, 0.0492], ["Si", 0.6673, 0.6667, 0.0493], ["Si", 0.8346, 0.0018, 0.0494], ["Si", 0.6665, 0.1668, 0.0491], ["Si", 0.8327, 0.4991, 0.0493], ["Si", 0.9989, 0.8332, 0.0504], ["Si", 0.9995, 0.3329, 0.049], ["C", 0.1667, 0.5, 0.0619], ["C", 0.3333, 0.8333, 0.0619], ["C", 0.1667, 1.0, 0.0619], ["C", 0.3333, 0.3333, 0.0619], ["C", 0.5, 0.6667, 0.0619], ["C", 0.5, 0.1667, 0.0619], ["C", 0.6667, 0.5, 0.0619], ["C", 0.8333, 0.8333, 0.0619], ["C", 0.6667, 1.0, 0.0619], ["C", 0.8333, 0.3333, 0.0619], ["C", 0.0, 0.6667, 0.0619], ["C", 0.0, 0.1667, 0.0619], ["Si", 0.1667, 0.5, 0.0993], ["Si", 0.3333, 0.8333, 0.0993], ["Si", 0.1667, 1.0, 0.0993], ["Si", 0.3333, 0.3333, 0.0993], ["Si", 0.5, 0.6667, 0.0993], ["Si", 0.5, 0.1667, 0.0993], ["Si", 0.6667, 0.5, 0.0993], ["Si", 0.8333, 0.8333, 0.0993], ["Si", 0.6667, 1.0, 0.0993], ["Si", 0.8333, 0.3333, 0.0993], ["Si", 0.0, 0.6667, 0.0993], ["Si", 0.0, 0.1667, 0.0993], ["C", 0.1667, 0.6667, 0.1117], ["C", 0.3333, 0.0, 0.1117], ["C", 0.1667, 0.1667, 0.1117], ["C", 0.3333, 0.5, 0.1117], ["C", 0.5, 0.8333, 0.1117], ["C", 0.5, 0.3333, 0.1117], ["C", 0.6667, 0.6667, 0.1117], ["C", 0.8333, 0.0, 0.1117], ["C", 0.6667, 0.1667, 0.1117], ["C", 0.8333, 0.5, 0.1117], ["C", 0.0, 0.8333, 0.1117], ["C", 0.0, 0.3333, 0.1117], ["Si", 0.1667, 0.6667, 0.1489], ["Si", 0.3333, 0.0, 0.1489], ["Si", 0.1667, 0.1667, 0.1489], ["Si", 0.3333, 0.5, 0.1489], ["Si", 0.5, 0.8333, 0.1489], ["Si", 0.5, 0.3333, 0.1489], ["Si", 0.6667, 0.6667, 0.1489], ["Si", 0.8333, 0.0, 0.1489], ["Si", 0.6667, 0.1667, 0.1489], ["Si", 0.8333, 0.5, 0.1489], ["Si", 0.0, 0.8333, 0.1489], ["Si", 0.0, 0.3333, 0.1489], ["C", 1.0, 0.5, 0.1612], ["C", 0.1667, 0.8333, 0.1612], ["C", 0.0, 0.0, 0.1612], ["C", 0.1667, 0.3333, 0.1612], ["C", 0.3333, 0.6667, 0.1612], ["C", 0.3333, 0.1667, 0.1612], ["C", 0.5, 0.5, 0.1612], ["C", 0.6667, 0.8333, 0.1612], ["C", 0.5, 1.0, 0.1612], ["C", 0.6667, 0.3333, 0.1612], ["C", 0.8333, 0.6667, 0.1612], ["C", 0.8333, 0.1667, 0.1612], ["Si", 1.0, 0.5, 0.1985], ["Si", 0.1667, 0.8333, 0.1985], ["Si", 0.0, 0.0, 0.1985], ["Si", 0.1667, 0.3333, 0.1985], ["Si", 0.3333, 0.6667, 0.1985], ["Si", 0.3333, 0.1667, 0.1985], ["Si", 0.5, 0.5, 0.1985], ["Si", 0.6667, 0.8333, 0.1985], ["Si", 0.5, 1.0, 0.1985], ["Si", 0.6667, 0.3333, 0.1985], ["Si", 0.8333, 0.6667, 0.1985], ["Si", 0.8333, 0.1667, 0.1985], ["C", 0.1667, 0.6667, 0.211], ["C", 0.3333, 0.0, 0.211], ["C", 0.1667, 0.1667, 0.211], ["C", 0.3333, 0.5, 0.211], ["C", 0.5, 0.8333, 0.211], ["C", 0.5, 0.3333, 0.211], ["C", 0.6667, 0.6667, 0.211], ["C", 0.8333, 0.0, 0.211], ["C", 0.6667, 0.1667, 0.211], ["C", 0.8333, 0.5, 0.211], ["C", 0.0, 0.8333, 0.211], ["C", 0.0, 0.3333, 0.211], ["H", 0.1667, 0.6667, 0.232], ["H", 0.3333, 0.0, 0.232], ["H", 0.1667, 0.1667, 0.232], ["H", 0.3333, 0.5, 0.232], ["H", 0.5, 0.8333, 0.232], ["H", 0.5, 0.3333, 0.232], ["H", 0.6667, 0.6667, 0.232], ["H", 0.8333, 0.0, 0.232], ["H", 0.6667, 0.1667, 0.232], ["H", 0.8333, 0.5, 0.232], ["H", 0.0, 0.8333, 0.232], ["H", 0.0, 0.3333, 0.232], ["N", 0.3584, 0.8583, 0.8517], ["Ca", 0.3659, 0.4676, 0.5956], ["N", 0.836, 0.6802, 0.634], ["Ca", 0.8693, 0.0405, 0.9393], ["O", 0.3214, 0.1823, 0.5734], ["O", 0.0673, 0.046, 0.9188], ["O", 0.9216, 0.1815, 0.8442], ["Ca", 0.7585, 0.7705, 0.5969], ["O", 0.5088, 0.0206, 0.574], ["Er", 0.6362, 0.1658, 0.9383], ["N", 0.558, 0.5057, 0.575], ["O", 0.8791, 0.0054, 0.6286], ["O", 0.3216, 0.6338, 0.5727], ["O", 0.4385, 0.0846, 0.9111], ["Ca", 0.2788, 0.5633, 0.6516], ["N", 0.0761, 0.72, 0.9096], ["O", 0.5889, 0.9734, 0.7338], ["O", 0.3652, 0.6839, 0.7932], ["Ca", 0.7457, 0.5541, 0.7566], ["Er", 0.474, 0.3052, 0.7146], ["O", 0.1693, 0.3305, 0.9668], ["O", 0.3113, 0.4958, 0.8485], ["O", 0.6551, 0.2037, 0.8571], ["Ca", 0.3997, 0.9061, 0.7054], ["O", 0.1095, 0.3799, 0.9042], ["O", 0.0772, 0.0996, 0.6793], ["Ca", 0.1737, 0.2544, 0.8359], ["O", 0.1543, 0.3287, 0.5736], ["Er", 0.3076, 0.8572, 0.895], ["Er", 0.5243, 0.2633, 0.8849], ["O", 0.9758, 0.5052, 0.5734], ["O", 0.16, 0.6089, 0.6222], ["Er", 0.4404, 0.0654, 0.8299], ["O", 0.014, 0.995, 0.9688], ["O", 0.4791, 0.6402, 0.6285], ["O", 0.6705, 0.4279, 0.7997], ["Er", 0.3417, 0.5005, 0.7699], ["Er", 0.9877, 0.8295, 0.9348], ["Ca", 0.1123, 0.2293, 0.7156], ["O", 0.5012, 0.0029, 0.6276], ["O", 0.2393, 0.7997, 0.7377], ["Er", 0.6542, 0.5104, 0.9394], ["Er", 0.869, 0.62, 0.8148], ["Ca", 0.5966, 0.5386, 0.6462], ["O", 0.4979, 0.9803, 0.967], ["O", 0.5488, 0.1669, 0.6933], ["O", 0.646, 0.315, 0.7439], ["O", 0.6212, 0.055, 0.8097], ["Ca", 0.4446, 0.5939, 0.7105], ["Ca", 0.8811, 0.2631, 0.8832], ["O", 0.6635, 0.3423, 0.9675], ["Ca", 0.7088, 0.4471, 0.5934], ["Ca", 0.0935, 0.1262, 0.5983], ["O", 0.9601, 0.9617, 0.5721], ["Ca", 0.1309, 0.5785, 0.7172], ["O", 0.7384, 0.6177, 0.8477], ["Er", 0.2487, 0.6483, 0.8297], ["O", 0.2926, 0.1664, 0.74], ["O", 0.743, 0.0937, 0.9116], ["Ca", 0.4124, 0.7842, 0.604], ["O", 0.3396, 0.1663, 0.9678], ["O", 0.8552, 0.1982, 0.5735], ["Ca", 0.6802, 0.9947, 0.8472], ["O", 0.6448, 0.8562, 0.5741], ["Er", 0.7167, 0.189, 0.7205], ["O", 0.6967, 0.8528, 0.9681], ["Er", 0.1041, 0.5479, 0.9288], ["N", 0.3372, 0.6821, 0.915], ["O", 0.7222, 0.3874, 0.9102], ["O", 0.5014, 0.2999, 0.6287], ["Er", 0.2404, 0.2257, 0.9373], ["O", 0.1769, 0.0109, 0.6279], ["Ca", 0.854, 0.6147, 0.8846], ["O", 0.3175, 0.6796, 0.691], ["O", 0.3555, 0.0394, 0.7891], ["O", 0.8567, 0.6663, 0.5729], ["O", 0.7788, 0.7033, 0.9166], ["O", 0.8409, 0.6668, 0.9679], ["Ca", 0.9526, 0.1988, 0.6573], ["O", 0.387, 0.236, 0.8496], ["Ca", 0.4741, 0.9101, 0.7732], ["Er", 0.9729, 0.9013, 0.6499], ["O", 0.023, 0.5272, 0.9685], ["O", 0.2012, 0.8604, 0.5749], ["O", 0.223, 0.4556, 0.7342], ["Er", 0.4564, 0.2654, 0.7746], ["O", 0.8357, 0.2746, 0.6293], ["Ca", 0.5157, 0.4661, 0.8299], ["O", 0.9346, 0.2813, 0.704], ["O", 0.8189, 0.1738, 0.9673], ["O", 0.4262, 0.4178, 0.6836], ["O", 0.5013, 0.5258, 0.9676], ["N", 0.5164, 0.496, 0.7471], ["Ca", 0.6208, 0.207, 0.6492], ["O", 0.3286, 0.3405, 0.7985], ["O", 0.1636, 0.3272, 0.6321], ["O", 0.9397, 0.7386, 0.7783], ["Ca", 0.0364, 0.7088, 0.6032], ["Er", 0.3313, 0.5047, 0.8915], ["Ca", 0.8096, 0.2844, 0.8199], ["O", 0.002, 0.5339, 0.8289], ["Ca", 0.1607, 0.9169, 0.7602], ["O", 0.4339, 0.3884, 0.9115], ["Er", 0.3678, 0.0599, 0.6021], ["Ca", 0.7121, 0.053, 0.6032], ["Er", 0.0288, 0.3936, 0.6026], ["Ca", 0.2831, 0.2267, 0.6528], ["Ca", 0.4886, 0.7628, 0.949]]}, "structure_after_r2scan": {"lattice_angstrom": [[9.228, 5.328, 0.0], [-9.228, 5.328, 0.0], [0.0, 0.0, 50.732]], "sites_fractional": [["Si", 0.9968, 0.5, 0.541], ["Si", 0.173, 0.8376, 0.542], ["Si", 0.989, 0.9895, 0.5401], ["Si", 0.1632, 0.3316, 0.5408], ["Si", 0.3318, 0.6598, 0.5414], ["Si", 0.3261, 0.1671, 0.5409], ["Si", 0.5128, 0.5031, 0.5421], ["Si", 0.6603, 0.839, 0.5414], ["Si", 0.4979, 0.0033, 0.541], ["Si", 0.6636, 0.3319, 0.5324], ["Si", 0.8368, 0.669, 0.5407], ["Si", 0.8393, 0.1718, 0.541], ["C", 0.1657, 0.6662, 0.5293], ["C", 0.3337, 0.0042, 0.5282], ["C", 0.1591, 0.1629, 0.5284], ["C", 0.3365, 0.4958, 0.5288], ["C", 0.4938, 0.8337, 0.5284], ["C", 0.4958, 0.3305, 0.5273], ["C", 0.6715, 0.6747, 0.5287], ["C", 0.8293, 0.0017, 0.5278], ["C", 0.6685, 0.1664, 0.528], ["C", 0.8313, 0.5, 0.5273], ["C", 0.0036, 0.8315, 0.5278], ["C", 0.0012, 0.3374, 0.5278], ["Si", 0.1668, 0.6666, 0.4915], ["Si", 0.3326, 1.0, 0.491], ["Si", 0.1648, 0.1654, 0.4911], ["Si", 0.3342, 0.4992, 0.4914], ["Si", 0.4982, 0.8329, 0.4912], ["Si", 0.498, 0.3325, 0.4898], ["Si", 0.6673, 0.6689, 0.4913], ["Si", 0.8327, 0.0003, 0.4909], ["Si", 0.667, 0.1656, 0.49], ["Si", 0.8337, 0.5007, 0.4898], ["Si", 0.0009, 0.8332, 0.4909], ["Si", 0.001, 0.3342, 0.4908], ["C", 0.1667, 0.5, 0.4782], ["C", 0.3333, 0.8333, 0.4782], ["C", 0.1667, 1.0, 0.4782], ["C", 0.3333, 0.3333, 0.4782], ["C", 0.5, 0.6667, 0.4782], ["C", 0.5, 0.1667, 0.4782], ["C", 0.6667, 0.5, 0.4782], ["C", 0.8333, 0.8333, 0.4782], ["C", 0.6667, 1.0, 0.4782], ["C", 0.8333, 0.3333, 0.4782], ["C", 0.0, 0.6667, 0.4782], ["C", 0.0, 0.1667, 0.4782], ["Si", 0.1667, 0.5, 0.4409], ["Si", 0.3333, 0.8333, 0.4409], ["Si", 0.1667, 1.0, 0.4409], ["Si", 0.3333, 0.3333, 0.4409], ["Si", 0.5, 0.6667, 0.4409], ["Si", 0.5, 0.1667, 0.4409], ["Si", 0.6667, 0.5, 0.4409], ["Si", 0.8333, 0.8333, 0.4409], ["Si", 0.6667, 1.0, 0.4409], ["Si", 0.8333, 0.3333, 0.4409], ["Si", 0.0, 0.6667, 0.4409], ["Si", 0.0, 0.1667, 0.4409], ["C", 0.1667, 0.6667, 0.4285], ["C", 0.3333, 0.0, 0.4285], ["C", 0.1667, 0.1667, 0.4285], ["C", 0.3333, 0.5, 0.4285], ["C", 0.5, 0.8333, 0.4285], ["C", 0.5, 0.3333, 0.4285], ["C", 0.6667, 0.6667, 0.4285], ["C", 0.8333, 0.0, 0.4285], ["C", 0.6667, 0.1667, 0.4285], ["C", 0.8333, 0.5, 0.4285], ["C", 0.0, 0.8333, 0.4285], ["C", 0.0, 0.3333, 0.4285], ["Si", 0.1667, 0.6667, 0.3913], ["Si", 0.3333, 0.0, 0.3913], ["Si", 0.1667, 0.1667, 0.3913], ["Si", 0.3333, 0.5, 0.3913], ["Si", 0.5, 0.8333, 0.3913], ["Si", 0.5, 0.3333, 0.3913], ["Si", 0.6667, 0.6667, 0.3913], ["Si", 0.8333, 0.0, 0.3913], ["Si", 0.6667, 0.1667, 0.3913], ["Si", 0.8333, 0.5, 0.3913], ["Si", 0.0, 0.8333, 0.3913], ["Si", 0.0, 0.3333, 0.3913], ["C", 1.0, 0.5, 0.379], ["C", 0.1667, 0.8333, 0.379], ["C", 0.0, 0.0, 0.379], ["C", 0.1667, 0.3333, 0.379], ["C", 0.3333, 0.6667, 0.379], ["C", 0.3333, 0.1667, 0.379], ["C", 0.5, 0.5, 0.379], ["C", 0.6667, 0.8333, 0.379], ["C", 0.5, 1.0, 0.379], ["C", 0.6667, 0.3333, 0.379], ["C", 0.8333, 0.6667, 0.379], ["C", 0.8333, 0.1667, 0.379], ["Si", 1.0, 0.5, 0.3417], ["Si", 0.1667, 0.8333, 0.3417], ["Si", 0.0, 0.0, 0.3417], ["Si", 0.1667, 0.3333, 0.3417], ["Si", 0.3333, 0.6667, 0.3417], ["Si", 0.3333, 0.1667, 0.3417], ["Si", 0.5, 0.5, 0.3417], ["Si", 0.6667, 0.8333, 0.3417], ["Si", 0.5, 1.0, 0.3417], ["Si", 0.6667, 0.3333, 0.3417], ["Si", 0.8333, 0.6667, 0.3417], ["Si", 0.8333, 0.1667, 0.3417], ["C", 0.1667, 0.6667, 0.3292], ["C", 0.3333, 0.0, 0.3292], ["C", 0.1667, 0.1667, 0.3292], ["C", 0.3333, 0.5, 0.3292], ["C", 0.5, 0.8333, 0.3292], ["C", 0.5, 0.3333, 0.3292], ["C", 0.6667, 0.6667, 0.3292], ["C", 0.8333, 0.0, 0.3292], ["C", 0.6667, 0.1667, 0.3292], ["C", 0.8333, 0.5, 0.3292], ["C", 0.0, 0.8333, 0.3292], ["C", 0.0, 0.3333, 0.3292], ["H", 0.1667, 0.6667, 0.3081], ["H", 0.3333, 0.0, 0.3081], ["H", 0.1667, 0.1667, 0.3081], ["H", 0.3333, 0.5, 0.3081], ["H", 0.5, 0.8333, 0.3081], ["H", 0.5, 0.3333, 0.3081], ["H", 0.6667, 0.6667, 0.3081], ["H", 0.8333, 0.0, 0.3081], ["H", 0.6667, 0.1667, 0.3081], ["H", 0.8333, 0.5, 0.3081], ["H", 0.0, 0.8333, 0.3081], ["H", 0.0, 0.3333, 0.3081], ["Si", 0.0005, 0.5011, 0.9992], ["Si", 0.1674, 0.8358, 0.0069], ["Si", 0.0058, 0.0034, 0.9992], ["Si", 0.1634, 0.3317, 0.9977], ["Si", 0.334, 0.6657, 0.0072], ["Si", 0.3358, 0.1711, 0.9981], ["Si", 0.5016, 0.504, 0.9989], ["Si", 0.6787, 0.836, 0.9993], ["Si", 0.5006, 0.9955, 0.9981], ["Si", 0.6655, 0.3303, 0.9988], ["Si", 0.83, 0.6597, 0.9988], ["Si", 0.8319, 0.1669, 0.9977], ["C", 0.1672, 0.6684, 0.0134], ["C", 0.3365, 0.0021, 0.0114], ["C", 0.1699, 0.1695, 0.0119], ["C", 0.3311, 0.4964, 0.0122], ["C", 0.5052, 0.8332, 0.012], ["C", 0.5014, 0.3359, 0.0115], ["C", 0.6688, 0.6668, 0.0124], ["C", 0.8387, 0.0038, 0.0119], ["C", 0.6644, 0.1632, 0.0114], ["C", 0.8333, 0.4971, 0.0119], ["C", 0.9977, 0.8308, 0.0119], ["C", 0.9994, 0.3337, 0.0112], ["Si", 0.1661, 0.6664, 0.0512], ["Si", 0.3346, 0.0017, 0.0498], ["Si", 0.1669, 0.1678, 0.0489], ["Si", 0.3329, 0.4984, 0.05], ["Si", 0.5019, 0.8337, 0.05], ["Si", 0.5004, 0.3343, 0.0488], ["Si", 0.6673, 0.6661, 0.0492], ["Si", 0.8348, 0.0015, 0.049], ["Si", 0.6665, 0.1661, 0.0488], ["Si", 0.8322, 0.4983, 0.0491], ["Si", 0.9987, 0.8328, 0.05], ["Si", 0.9986, 0.332, 0.0487], ["C", 0.1667, 0.5, 0.0619], ["C", 0.3333, 0.8333, 0.0619], ["C", 0.1667, 1.0, 0.0619], ["C", 0.3333, 0.3333, 0.0619], ["C", 0.5, 0.6667, 0.0619], ["C", 0.5, 0.1667, 0.0619], ["C", 0.6667, 0.5, 0.0619], ["C", 0.8333, 0.8333, 0.0619], ["C", 0.6667, 1.0, 0.0619], ["C", 0.8333, 0.3333, 0.0619], ["C", 0.0, 0.6667, 0.0619], ["C", 0.0, 0.1667, 0.0619], ["Si", 0.1667, 0.5, 0.0993], ["Si", 0.3333, 0.8333, 0.0993], ["Si", 0.1667, 1.0, 0.0993], ["Si", 0.3333, 0.3333, 0.0993], ["Si", 0.5, 0.6667, 0.0993], ["Si", 0.5, 0.1667, 0.0993], ["Si", 0.6667, 0.5, 0.0993], ["Si", 0.8333, 0.8333, 0.0993], ["Si", 0.6667, 1.0, 0.0993], ["Si", 0.8333, 0.3333, 0.0993], ["Si", 0.0, 0.6667, 0.0993], ["Si", 0.0, 0.1667, 0.0993], ["C", 0.1667, 0.6667, 0.1117], ["C", 0.3333, 0.0, 0.1117], ["C", 0.1667, 0.1667, 0.1117], ["C", 0.3333, 0.5, 0.1117], ["C", 0.5, 0.8333, 0.1117], ["C", 0.5, 0.3333, 0.1117], ["C", 0.6667, 0.6667, 0.1117], ["C", 0.8333, 0.0, 0.1117], ["C", 0.6667, 0.1667, 0.1117], ["C", 0.8333, 0.5, 0.1117], ["C", 0.0, 0.8333, 0.1117], ["C", 0.0, 0.3333, 0.1117], ["Si", 0.1667, 0.6667, 0.1489], ["Si", 0.3333, 0.0, 0.1489], ["Si", 0.1667, 0.1667, 0.1489], ["Si", 0.3333, 0.5, 0.1489], ["Si", 0.5, 0.8333, 0.1489], ["Si", 0.5, 0.3333, 0.1489], ["Si", 0.6667, 0.6667, 0.1489], ["Si", 0.8333, 0.0, 0.1489], ["Si", 0.6667, 0.1667, 0.1489], ["Si", 0.8333, 0.5, 0.1489], ["Si", 0.0, 0.8333, 0.1489], ["Si", 0.0, 0.3333, 0.1489], ["C", 1.0, 0.5, 0.1612], ["C", 0.1667, 0.8333, 0.1612], ["C", 0.0, 0.0, 0.1612], ["C", 0.1667, 0.3333, 0.1612], ["C", 0.3333, 0.6667, 0.1612], ["C", 0.3333, 0.1667, 0.1612], ["C", 0.5, 0.5, 0.1612], ["C", 0.6667, 0.8333, 0.1612], ["C", 0.5, 1.0, 0.1612], ["C", 0.6667, 0.3333, 0.1612], ["C", 0.8333, 0.6667, 0.1612], ["C", 0.8333, 0.1667, 0.1612], ["Si", 1.0, 0.5, 0.1985], ["Si", 0.1667, 0.8333, 0.1985], ["Si", 0.0, 0.0, 0.1985], ["Si", 0.1667, 0.3333, 0.1985], ["Si", 0.3333, 0.6667, 0.1985], ["Si", 0.3333, 0.1667, 0.1985], ["Si", 0.5, 0.5, 0.1985], ["Si", 0.6667, 0.8333, 0.1985], ["Si", 0.5, 1.0, 0.1985], ["Si", 0.6667, 0.3333, 0.1985], ["Si", 0.8333, 0.6667, 0.1985], ["Si", 0.8333, 0.1667, 0.1985], ["C", 0.1667, 0.6667, 0.211], ["C", 0.3333, 0.0, 0.211], ["C", 0.1667, 0.1667, 0.211], ["C", 0.3333, 0.5, 0.211], ["C", 0.5, 0.8333, 0.211], ["C", 0.5, 0.3333, 0.211], ["C", 0.6667, 0.6667, 0.211], ["C", 0.8333, 0.0, 0.211], ["C", 0.6667, 0.1667, 0.211], ["C", 0.8333, 0.5, 0.211], ["C", 0.0, 0.8333, 0.211], ["C", 0.0, 0.3333, 0.211], ["H", 0.1667, 0.6667, 0.232], ["H", 0.3333, 0.0, 0.232], ["H", 0.1667, 0.1667, 0.232], ["H", 0.3333, 0.5, 0.232], ["H", 0.5, 0.8333, 0.232], ["H", 0.5, 0.3333, 0.232], ["H", 0.6667, 0.6667, 0.232], ["H", 0.8333, 0.0, 0.232], ["H", 0.6667, 0.1667, 0.232], ["H", 0.8333, 0.5, 0.232], ["H", 0.0, 0.8333, 0.232], ["H", 0.0, 0.3333, 0.232], ["N", 0.3377, 0.7903, 0.8537], ["Ca", 0.3579, 0.4546, 0.5953], ["N", 0.8176, 0.6536, 0.6318], ["Ca", 0.8541, 0.0012, 0.9397], ["O", 0.3178, 0.1775, 0.5731], ["O", 0.0513, 0.9939, 0.9182], ["O", 0.9168, 0.1216, 0.8478], ["Ca", 0.7588, 0.7677, 0.5961], ["O", 0.5086, 0.0287, 0.573], ["Er", 0.6373, 0.1429, 0.9379], ["N", 0.5544, 0.4994, 0.5741], ["O", 0.8651, 0.9781, 0.6273], ["O", 0.3287, 0.6355, 0.5727], ["O", 0.4504, 0.0153, 0.9074], ["Ca", 0.2454, 0.5234, 0.6526], ["N", 0.0531, 0.6528, 0.9111], ["O", 0.5151, 0.9047, 0.734], ["O", 0.3187, 0.6065, 0.7939], ["Ca", 0.6964, 0.4866, 0.7603], ["Er", 0.4344, 0.258, 0.7169], ["O", 0.1647, 0.3353, 0.9656], ["O", 0.2828, 0.4289, 0.851], ["O", 0.6184, 0.141, 0.8572], ["Ca", 0.3193, 0.8376, 0.7078], ["O", 0.1191, 0.3262, 0.9089], ["O", 0.0524, 0.0629, 0.6779], ["Ca", 0.1529, 0.1818, 0.8388], ["O", 0.1473, 0.3228, 0.5734], ["Er", 0.2785, 0.7925, 0.896], ["Er", 0.4957, 0.2031, 0.8854], ["O", 0.9734, 0.4952, 0.5732], ["O", 0.1468, 0.5841, 0.6209], ["Er", 0.4192, 0.9976, 0.8309], ["O", 0.0193, 0.9996, 0.9677], ["O", 0.4514, 0.6076, 0.6307], ["O", 0.623, 0.3556, 0.7992], ["Er", 0.2975, 0.4229, 0.7711], ["Er", 0.9691, 0.7761, 0.9337], ["Ca", 0.0596, 0.1607, 0.7173], ["O", 0.4829, 0.9837, 0.6263], ["O", 0.1311, 0.7147, 0.7337], ["Er", 0.6277, 0.4702, 0.94], ["Er", 0.826, 0.518, 0.8177], ["Ca", 0.5782, 0.5174, 0.6485], ["O", 0.4929, 0.9704, 0.9665], ["O", 0.5045, 0.1207, 0.6931], ["O", 0.5986, 0.2525, 0.7439], ["O", 0.5886, 0.9989, 0.8078], ["Ca", 0.3955, 0.5405, 0.713], ["Ca", 0.9237, 0.2375, 0.8828], ["O", 0.6601, 0.3236, 0.9667], ["Ca", 0.7026, 0.4456, 0.5964], ["Ca", 0.0862, 0.1145, 0.5981], ["O", 0.9574, 0.956, 0.5712], ["Ca", 0.0647, 0.496, 0.718], ["O", 0.7005, 0.5162, 0.85], ["Er", 0.2219, 0.5773, 0.8322], ["O", 0.2572, 0.1103, 0.7411], ["O", 0.7495, 0.0722, 0.9097], ["Ca", 0.387, 0.7562, 0.6082], ["O", 0.3393, 0.1696, 0.9665], ["O", 0.8497, 0.1893, 0.5729], ["Ca", 0.6189, 0.9487, 0.8737], ["O", 0.645, 0.8514, 0.5732], ["Er", 0.6536, 0.1187, 0.7207], ["O", 0.6863, 0.8408, 0.9676], ["Er", 0.1062, 0.4981, 0.9327], ["N", 0.3306, 0.6381, 0.9158], ["O", 0.6814, 0.3352, 0.9117], ["O", 0.4838, 0.279, 0.628], ["Er", 0.2035, 0.1896, 0.938], ["O", 0.1595, 0.9854, 0.6264], ["Ca", 0.8292, 0.5434, 0.8868], ["O", 0.2597, 0.6156, 0.6928], ["O", 0.316, 0.963, 0.7907], ["O", 0.8518, 0.6585, 0.5724], ["O", 0.7628, 0.6546, 0.9156], ["O", 0.8247, 0.6504, 0.9671], ["Ca", 0.9238, 0.1633, 0.6568], ["O", 0.3579, 0.1617, 0.8499], ["Ca", 0.4498, 0.8453, 0.7773], ["Er", 0.9596, 0.8778, 0.6485], ["O", 0.0331, 0.537, 0.9686], ["O", 0.1981, 0.8549, 0.5743], ["O", 0.172, 0.3846, 0.736], ["Er", 0.4103, 0.1844, 0.7758], ["O", 0.8166, 0.2511, 0.6285], ["Ca", 0.4811, 0.3911, 0.8308], ["O", 0.8741, 0.2078, 0.7043], ["O", 0.8209, 0.1628, 0.9656], ["O", 0.4034, 0.38, 0.6846], ["O", 0.4969, 0.521, 0.9671], ["N", 0.4744, 0.442, 0.7471], ["Ca", 0.5977, 0.1797, 0.65], ["O", 0.2887, 0.2646, 0.7989], ["O", 0.1374, 0.2972, 0.6317], ["O", 0.8919, 0.6545, 0.7842], ["Ca", 0.032, 0.6949, 0.6017], ["Er", 0.3299, 0.4625, 0.8932], ["Ca", 0.782, 0.1835, 0.8239], ["O", 0.9775, 0.4528, 0.8313], ["Ca", 0.103, 0.8261, 0.7661], ["O", 0.4104, 0.3344, 0.9124], ["Er", 0.3581, 0.0478, 0.6007], ["Ca", 0.6928, 0.0397, 0.6011], ["Er", 0.0095, 0.3702, 0.602], ["Ca", 0.2651, 0.2012, 0.6534], ["Ca", 0.4702, 0.7259, 0.9517]]}, "definitions": "The barrier for holes is the channel's valence edge less the insulator's, and that for electrons is the insulator's conduction edge less the channel's. By our own rule, the glass's valence edge passes over one filled level for every 20 anions, which in oxides usually puts it 0.2 to 0.7 eV under the highest, and with nitrogen can put it further. Its conduction edge passes over up to as many empty levels that are spread over fewer than ten atoms.", "run_times": ["r²SCAN and HSE06 on the channel's crystal in our DFT code (8 atoms): 8 s on 16 vCPUs (Intel Xeon).", "melt, quench and vibrations of the glass with PET-MAD, 6 runs (107 atoms): 1,813 to 2,863 s each on 4 vCPUs (AMD EPYC).", "r²SCAN relaxation of the glass in our DFT code, 6 runs (107 atoms): 202 to 1,010 s each on 16 vCPUs (Intel Xeon).", "levels of the glass in our DFT code, once with HSE06 and twice with dielectric-dependent PBE0, 6 runs (107 atoms): 439 to 686 s each on 16 vCPUs (AMD EPYC, Intel Xeon).", "melt and quench of the insulator on the channel with PET-MAD, 10 runs (276 atoms): 507 to 1,521 s each on 16 vCPUs (AMD EPYC, Intel Xeon).", "r²SCAN relaxation of the stack in our DFT code, 10 runs (372 atoms): 309 to 930 s each on 16 vCPUs (AMD EPYC, Intel Xeon)."]}